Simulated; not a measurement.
{"formula": "SrCuP2", "space_group": "Cmcm", "property": "orbital make-up of the electronic states", "method": {"name": "r²SCAN, with Löwdin's projections of the states", "program": "our DFT code", "known_error": "In our tests on 61 crystals, our DFT code and VASP agreed within 0.05 eV on a centre and 1 point on a share nine times in ten, but another choice of orbitals often changes a share by 10 to 60% of itself, and typically moves a centre by 0.1 eV, or by 0.3 for an early metal's d and 0.7 for a metal's p."}, "notes": ["Our DFT code projects the states on free atoms' orbitals, made orthogonal by Löwdin's method, and our own script averages over energy, so counts and shares are approximate.", "A shell's centre is the mean energy of the middle 80% of its filled states, over all its element's atoms, and its marks are the means around their 10% and 90% points. Its count includes its share of the bonds, so a formally empty shell has one too.", "Energies are from the Fermi level, and states are counted down to −12 eV, or −17 for P 3p. A shell may have gaps between its marks, so its centre is a mean and needn't be a level. Weight in a distant band can pull a mark far out, and the centre too.", "Densities of states are of both spins, and are converged to about 5%, except beside narrow peaks and in dips. Those at the Fermi level are averaged over about 0.1 eV, so beside a steep edge they take in its tail.", "The rest of the states lies in shells that aren't named, such as most elements' outer s, or in no orbital, as between the atoms. Most metals' empty p shells aren't projected on, so their neighbours' counts and shares take in part of that weight.", "The empty d shell of Sr is projected on for the shares, and not for the counts.", "The d shell of Sr is wide enough to take in part of the neighbours' states, so its weight at the Fermi level can be too high."], "structure": {"cell": {"a": 4.374, "b": 15.938, "c": 4.301}, "sites": [["Sr", "4c", 0, 0.1047, 0.25], ["Cu", "4c", 0, 0.3176, 0.25], ["P", "4c", 0, 0.4682, 0.25], ["P", "4c", 0, 0.7499, 0.25]], "relaxed_in": "r²SCAN", "starting_structure": "a calculated one from the Alexandria database"}, "values": {"filled_shells": {"Cu 3d": {"electrons_per_atom": 9.7, "centre_eV": -3.59, "lower_mark_eV": -4.8, "upper_mark_eV": -2.2}, "P 3p": {"electrons_per_atom": 4.0, "centre_eV": -3.53, "lower_mark_eV": -6.8, "upper_mark_eV": -0.9}}, "states_at_the_fermi_level_per_eV_per_atom": 0.26, "mean_states_per_eV_per_atom_in_ranges_from_the_fermi_level": {"−1.5 to 0 eV": 0.37, "−0.3 to 0 eV": 0.3, "0 to 0.3 eV": 0.25, "0 to 1.5 eV": 0.24}, "shares_at_the_fermi_level_percent": {"P 3p": 64, "Cu 3d": 13, "Sr 4d": 10, "the rest": 12}, "states_at_the_fermi_level_per_eV_per_atom_of_its_element": {"Sr 4d": 0.11, "Cu 3d": 0.13, "P 3p": 0.33}}, "ground_state": {"method": "r²SCAN", "program": "our DFT code", "energy_above_hull_meV_per_atom": 90, "magnetic_order": "none"}, "notes_on_the_results": {"notes": ["Within 1.5 eV of the Fermi level the density of states, per eV and atom and averaged over about 0.1 eV, is highest (0.51) at the lower end of that range. Within 1.5 eV of the Fermi level it is lowest (0.20) at +0.60 eV."]}, "run_times": {"this_property": ["Our DFT code, r²SCAN single point with density of states, 2 runs (8 atoms, 648 k-points, 3,840-point k-mesh for the density of states): 22 to 25 s each on 16 vCPUs (AMD EPYC).", "Of these, the runs added for the analysis of the shells (methods run: r²SCAN) used 5.9 vCPU-minutes.", "Of these, the runs added for the analysis of the Fermi level (methods run: r²SCAN) used 6.7 vCPU-minutes.", "A calculation may also rest on runs that weren't added for it."]}}